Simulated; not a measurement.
{"formula": "KScHBP2O9", "space_group": "P-1", "property": "orbital make-up of the electronic states", "method": {"name": "r²SCAN, with Löwdin's projections of the states", "program": "our DFT code", "known_error": "In our tests on 61 crystals, our DFT code and VASP agreed within 0.05 eV on a centre and 1 point on a share nine times in ten, but another choice of orbitals often changes a share by 10 to 60% of itself, and typically moves a centre by 0.1 eV, or by 0.3 for an early metal's d and 0.7 for a metal's p."}, "notes": ["Our DFT code projects the states on free atoms' orbitals, made orthogonal by Löwdin's method, and our own script averages over energy, so counts and shares are approximate.", "A shell's centre is the mean energy of the middle 80% of its filled states, over all its element's atoms, and its marks are the means around their 10% and 90% points. Its count includes its share of the bonds, so a formally empty shell has one too.", "What a shell has below the lowest energy that is counted, as in the 2s bands of N, O and F, is left out, so its count can be short.", "Energies are from the valence-band top, and states are counted down to −12 eV, or −17 for K 3p. A shell may have gaps between its marks, so its centre is a mean and needn't be a level. Weight in a distant band can pull a mark far out, and the centre too.", "The shares of the highest filled and the lowest empty state are means over any states that are degenerate with them. Those within 0.3 eV can differ, since a flatter band nearby can outweigh that state.", "The rest of the states lies in shells that aren't named, such as most elements' outer s, or in no orbital, as between the atoms. Most metals' empty p shells aren't projected on, so their neighbours' counts and shares take in part of that weight.", "The d shell of Sc is wide enough to take in part of the neighbours' states, so its weight in the filled states can be too high.", "The remaining notes are on the crystal's structure and ground state.", "The gap in r²SCAN is typically 20 to 30% too narrow, by our tests."], "structure": {"cell": {"a": 5.277, "b": 8.327, "c": 8.33, "alpha": 88.69, "beta": 79.77, "gamma": 86.8}, "sites": [["K", "2i", 0.2208, 0.3205, 0.119], ["Sc", "2i", 0.2201, 0.8027, 0.1983], ["H", "2i", 0.0911, 0.8741, 0.5222], ["B", "2i", 0.3909, 0.7289, 0.5613], ["P", "2i", 0.2868, 0.9427, 0.8068], ["P", "2i", 0.3073, 0.426, 0.7015], ["O", "2i", 0.0384, 0.998, 0.7445], ["O", "2i", 0.0614, 0.3646, 0.8], ["O", "2i", 0.2202, 0.8043, 0.4568], ["O", "2i", 0.2212, 0.8264, 0.952], ["O", "2i", 0.2432, 0.6059, 0.6647], ["O", "2i", 0.3732, 0.3387, 0.5353], ["O", "2i", 0.437, 0.0812, 0.8475], ["O", "2i", 0.4691, 0.8467, 0.6679], ["O", "2i", 0.4677, 0.5921, 0.2063]], "relaxed_in": "r²SCAN", "starting_structure": "a measured one from the Crystallography Open Database"}, "values": {"filled_shells": {"K 3p": {"electrons_per_atom": 6.0, "centre_eV": -10.9, "lower_mark_eV": -11.0, "upper_mark_eV": -10.8}, "Sc 3d": {"electrons_per_atom": 1.1, "centre_eV": -3.22, "lower_mark_eV": -6.1, "upper_mark_eV": -0.8}, "H 1s": {"electrons_per_atom": 0.3, "centre_eV": -6.43, "lower_mark_eV": -7.8, "upper_mark_eV": -3.4}, "B 2p": {"electrons_per_atom": 1.1, "centre_eV": -6.42, "lower_mark_eV": -8.7, "upper_mark_eV": -3.3}, "P 3p": {"electrons_per_atom": 1.1, "centre_eV": -5.05, "lower_mark_eV": -7.8, "upper_mark_eV": -2.5}, "O 2p": {"electrons_per_atom": 5.0, "centre_eV": -2.79, "lower_mark_eV": -6.8, "upper_mark_eV": -0.5}}, "shares_within_0.3_eV_of_the_valence_band_top_percent": {"O 2p": 98, "Sc 3d": 1, "the rest": 1}, "shares_within_0.3_eV_of_the_conduction_band_bottom_percent": {"Sc 3d": 88, "O 2p": 6, "P 3p": 2, "the rest": 3}, "shares_of_the_highest_filled_state_percent": {"O 2p": 99, "the rest": 1}, "shares_of_the_lowest_empty_state_percent": {"Sc 3d": 89, "O 2p": 5, "P 3p": 2, "H 1s": 1, "the rest": 3}}, "ground_state": {"method": "r²SCAN", "program": "our DFT code", "energy_above_hull_meV_per_atom": 0, "magnetic_order": "none"}, "notes_on_the_results": {"notes": ["The highest energy at which K 3p holds most of the states is −10.83 eV, and the next band begins 0.80 eV above that."]}, "run_times": {"this_property": ["Our DFT code, r²SCAN single point with density of states (30 atoms, 45 k-points, 539-point k-mesh for the density of states): 77 s on 16 vCPUs (AMD EPYC)."]}}